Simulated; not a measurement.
{"formula": "BaCuIrO6", "space_group": "C2", "property": "refractive index and optical absorption", "method": {"name": "r²SCAN by independent particles, moved to HSE06's gap, without excitons, local fields, phonons or spin–orbit coupling", "program": "dft", "known_error": "We have no test on magnets, and in our tests on 54 other crystals with direct gaps over 1.2 eV, it missed the refractive index measured below the gap by 3% on average."}, "notes": ["Spin–orbit coupling, which is left out, may change the gap and this spectrum.", "The onsets share the error of HSE06's gap. In our one test on a magnet of a 4d or 5d metal HSE06's gap was about 2 eV wider than the measured one, and in 44 magnetic insulators of 3d metals it missed by 0.7 eV on average.", "The remaining notes are on the crystal's structure and ground state.", "r²SCAN binds monovalent Cu in oxides too weakly against divalent Cu and the metal, by about 0.1 eV for each Cu atom in our test against measurement. So it makes Cu₂O unstable against CuO and Cu, though the real one is stable.", "The magnetic orders were compared without spin–orbit coupling, which is strong on Ir, and can change which is lowest.", "r²SCAN can choose the wrong magnetic order, or give one to a crystal that really has none."], "caution": "Some of these results are doubtful; see the notes after them.", "values": {"refractive_index_at_long_wavelengths": 2.63, "electronic_permittivity": 6.93, "refractive_index_at_589_nm": 2.89, "refractive_index_at_589_nm_by_polarisation": {"at 30° from c": 2.6, "at 53° from a": 2.89, "at 38° from b": 3.2}, "birefringence_at_long_wavelengths": 0.453, "birefringence_at_589_nm": 0.594, "abbe_number": null, "onset_of_direct_absorption_at_1_per_μm_eV": 1.78, "onset_above_band_gap_eV": 0.06, "onset_of_direct_absorption_at_10_per_μm_eV": 1.81, "direct_absorption_at_589_nm_per_μm": 16, "efficiency_of_an_ideal_solar_cell_0.5_μm_thick_by_direct_absorption_percent": 26.4}, "structure": {"cell": {"a": 5.481, "b": 8.625, "c": 5.624, "beta": 94.76}, "sites": [["Ba", "2a", 0, 0, 0], ["Cu", "2b", 0, 0.7003, 0.5], ["Ir", "2b", 0, 0.358, 0.5], ["O", "4c", 0.1158, 0.5404, 0.6852], ["O", "4c", 0.1589, 0.2459, 0.7319], ["O", "4c", 0.1979, 0.8469, 0.661]], "relaxed_in": "r²SCAN", "starting_structure": "a calculated one from the Alexandria database"}, "ground_state": {"method": "r²SCAN", "program": "dft", "energy_above_hull_meV_per_atom": 76, "magnetic_order": "antiferromagnetic"}, "notes_on_the_results": {"notes": ["Every transition is moved up by 1.15 eV, which makes the least direct gap 1.78 eV, as in HSE06. The band gap in HSE06 is 1.72 eV, and without phonons nothing is absorbed between the two.", "The transition across r²SCAN's least direct gap is weak: its Kane energy 2|p|²/m is 0.06 eV, as a mean over polarisations. No transition at that point up to 3.0 eV higher has a mean Kane energy of 1 eV. But absorption is strong just above that gap, so the transition across the least direct gap doesn't describe the edge.", "The polarisations' onsets lie close together: their spread, from where one reaches 1 per μm to where all do, is 0.02 eV.", "Up to 9 eV, the mean ε₂, smoothed by 0.1 eV, has peaks of 8.7 at 2.9 eV, 6.5 at 4.5 eV, 2.4 at 6.0 eV and 4.2 at 7.7 eV.", "Light of 589 nm lies above the direct gap, so the index there is the real part of a complex one, which we haven't tested and which can change fast with the wavelength. The mean index rises by 0.5159 from 656 to 486 nm, for an Abbe number of 3.6, which doesn't count, since the crystal absorbs at or near those wavelengths.", "Sunlight (AM1.5G) offers 22.0 mA/cm² above the band gap of 1.72 eV, of which a film 500 nm thick on a mirror, with no reflection at its front, absorbs 20.2 by direct transitions. With only the radiative loss of a perfect absorber with that gap, a film's efficiency would be 26.4%. That is as uncertain as the absorption near the edge.", "The shift exceeds the gap that it corrects, so the strength of the absorption near the edge is uncertain. Where that absorption is strong, the index is uncertain too, even at long wavelengths. In a magnet one shift for all transitions is crude, and those within an ion's own shell, which colour many such crystals, are missing. Its magnetic order, with its orbitals, has less symmetry than the given structure, and so adds to any difference between polarisations. Domains, or warmth, would average that part out. If p, d or f levels of Ir form a band edge, spin–orbit coupling mixes them, which can brighten a weak or forbidden transition, though not one that parity forbids.", "HSE06 can hold up moments and open a false gap in a compound of a 4d or 5d metal that is really a metal, as many ruthenates and molybdates are.", "The remaining notes are on the crystal's structure and ground state.", "Without a U, the gap in r²SCAN of a compound with moments on an open d shell can be several times too narrow."]}, "run_times": {"this_property": ["HSE06 single point with band energies (18 atoms, 36 k-points, bands at 8 k-points, spin-polarised): 87 s on 16 vCPUs (AMD EPYC).", "r²SCAN single point with independent-particle optics (18 atoms, 150 k-points, 158 bands, k·p interpolation between the k-points, spin-polarised): 2.6 min on 16 vCPUs (AMD EPYC).", "r²SCAN single point with independent-particle optics (18 atoms, 150 k-points, 1 k-point for the optics, 44 empty bands, spin-polarised): 75 s on 16 vCPUs (AMD EPYC).", "Together these used 85 vCPU-minutes."]}}